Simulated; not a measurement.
{"material": "Hf3Ir5B2", "space_group": "P4/mbm (127)", "method": "Plane-wave PAW DFT in our DFT code, on a perfect, fully ordered crystal, which may really be disordered, or stable only at another pressure or temperature. The main method, r²SCAN, relaxed it at 0 K within its space group, and searched its primitive cell for a lower electronic or magnetic state. Its Fermi surface is in r²SCAN, PBEsol, LAK (the meta-GGA of Lebeda, Aschebrock and Kümmel), HSE06 and r²SCAN with spin–orbit coupling, all from that structure and any moments, with no further search. Spin–orbit coupling is left out unless it's named. The interpolated bands were cut into sheets at a row of energies, for a thermal mean at 295 K, and Chambers's formula was summed over the electrons' semiclassical orbits on them, without magnetic breakdown. Except in any section on phonons, the scattering isn't calculated. Every state is assumed to have either the same mean free path λ or the same relaxation time, whose size then cancels from the weak-field Hall coefficient. The Hall tensors for assumed scattering in r²SCAN, PBEsol, LAK, HSE06 and r²SCAN with spin–orbit coupling, at 295 and 0 K, and any bands' parts of them, come instead from further runs, in which our own code summed the weak-field limit of Chambers's formula over the sheets' triangles, with no orbits. Those sheets were cut at the usual accuracy.", "definitions": "The Hall tensor R is that of E = (R B) × J, and is negative for electrons. Its mean is a third of its trace. The Hall density is 1/|eR|, from that mean, and counts the carriers only for a single round pocket. ρλ is the resistivity times an equal path, and its mean is that of the mean conductivity. The Hall mobility is the size of the mean R over the mean resistivity, so in an anisotropic metal it mixes directions. It's left out where the anisotropy is extreme, or puts it above the mobility for every choice of axes. The ballistic conductance is per area of the named plane. x lies along a, y in the plane of a and b, and z at right angles to both.", "tests": "Our tests, as shares of a Hall tensor's largest component (or of 0.5e-10 m³/C, if that is more), for assumed scattering: in the main method, finer meshes and sheets moved about 4,000 metals' tensors at 0 K by a median 0.3%, about one in 100 by over 10%, and the worst by 56%. Our own sum over the triangles stands in for the orbits where the usual sheets failed, where ρλ differs over tenfold between directions, or where the tensors at 0 and 295 K lie very far apart. In PBEsol, VASP with BoltzTraP2 repeated 131 cells of up to 8 atoms within a median 2.5% for equal paths and 5% for equal times, though a tenth were over about 20% off, and the worst 73%. The finer settings moved the mean transverse magnetoresistance at 100 T nm by a median 0.3% of itself and up to 20%, where it's over 0.001%. HSE06's k-mesh is twice as coarse as the others', and neither it nor the phonons' meshes were tested.", "lab_check": "Our Hall coefficients missed their lab check, which was fixed beforehand for equal paths. In 15 nonmagnetic compounds at room temperature, two of them silicides and none an aluminide, the main method's differed from the measured ones by a median 59%, with one sign wrong, and 5 of 14 elements' signs were wrong too. For equal times the compounds' differed by 57%, with no sign wrong. With the phonons' own scattering they differed by 39%, with no sign wrong, in the 14 that gave a value. Most of the measurements are of films or were read off figures, and three doubtful ones were left out. Other studies of three of our worst misses, which we looked for only afterwards, differ from those used by up to tenfold and lie nearer to ours, so these figures may overstate our errors up to twofold.", "doubts": ["Some of these results are doubtful; see the notes after them."], "with_the_phonons'_scattering": "Its phonons weren't calculated, so its stability is unchecked too.", "Hall_coefficient_at_295_K_for_assumed_scattering_1e-10_m3_C": {"r²SCAN": {"equal_mean_free_paths": {"field along a": -1.11, "field along c": -160.0, "mean": -54.0}, "equal_relaxation_times": {"field along a": 1.76, "field along c": -73.1, "mean": -23.2}}, "PBEsol": {"equal_mean_free_paths": {"field along a": -3.87, "field along c": -102.0, "mean": -36.5}, "equal_relaxation_times": {"field along a": 0.124, "field along c": -51.7, "mean": -17.1}}, "LAK": {"equal_mean_free_paths": {"field along a": 0.274, "field along c": -152.0, "mean": -50.5}, "equal_relaxation_times": {"field along a": 2.67, "field along c": -79.6, "mean": -24.7}}, "HSE06": {"equal_mean_free_paths": {"field along a": 0.468, "field along c": -137.0, "mean": -45.4}, "equal_relaxation_times": {"field along a": 2.5, "field along c": -74.8, "mean": -23.3}}, "r²SCAN with spin–orbit coupling": {"equal_mean_free_paths": {"field along a": -0.616, "field along c": -182.0, "mean": -61.1}, "equal_relaxation_times": {"field along a": 1.69, "field along c": -100.0, "mean": -32.3}}}, "its_mean_for_equal_paths": {"sign": "All 5 methods with a value have it negative, though they share that assumption.", "range_across_methods_1e-10_m3_C": 24.6, "as_percent_of_their_mean_size": 50.0}, "from_that_mean": {"r²SCAN": {"sign": "as of electrons", "Hall_density_1e22_per_cm3": 0.116, "Hall_density_per_atom": 0.0166}, "PBEsol": {"sign": "as of electrons", "Hall_density_1e22_per_cm3": 0.171, "Hall_density_per_atom": 0.0246}, "LAK": {"sign": "as of electrons", "Hall_density_1e22_per_cm3": 0.124, "Hall_density_per_atom": 0.0178}, "HSE06": {"sign": "as of electrons", "Hall_density_1e22_per_cm3": 0.137, "Hall_density_per_atom": 0.0198}, "r²SCAN with spin–orbit coupling": {"sign": "as of electrons", "Hall_density_1e22_per_cm3": 0.102, "Hall_density_per_atom": 0.0147}}, "by_band_in_r²SCAN_for_equal_paths": {"about": "The bands near the Fermi level, upwards in energy, but for those with next to no part. Two that a screw axis sticks together on a face of the zone count as one.", "bands": [{"percent_of_the_conductivity": 21.7, "part_of_the_mean_Hall_coefficient_1e-10_m3_C": -54.7}, {"percent_of_the_conductivity": 19.6, "part_of_the_mean_Hall_coefficient_1e-10_m3_C": 0.169}, {"percent_of_the_conductivity": 19.5, "part_of_the_mean_Hall_coefficient_1e-10_m3_C": 0.044}, {"percent_of_the_conductivity": 19.6, "part_of_the_mean_Hall_coefficient_1e-10_m3_C": 0.389}, {"percent_of_the_conductivity": 19.6, "part_of_the_mean_Hall_coefficient_1e-10_m3_C": 0.09}]}, "magnetoresistance": {"about": "The rise of the resistivity in a field, in % and to no finer than 0.001, for equal paths. It depends only on the field times the path. A mean is over fields and currents along x, y and z. These values have no lab check.", "transverse_mean": {"r²SCAN": {"100 T nm": 0.98, "1000 T nm": 66.0}, "PBEsol": {"100 T nm": 0.89, "1000 T nm": 56.0}, "LAK": {"100 T nm": 0.94, "1000 T nm": 63.0}, "HSE06": {"100 T nm": 0.92, "1000 T nm": 65.0}, "r²SCAN with spin–orbit coupling": {"100 T nm": 1.0, "1000 T nm": 67.0}}, "longitudinal_mean": {"r²SCAN": {"100 T nm": 0.42, "1000 T nm": 15.0}, "PBEsol": {"100 T nm": 0.4, "1000 T nm": 14.0}, "LAK": {"100 T nm": 0.45, "1000 T nm": 18.0}, "HSE06": {"100 T nm": 0.5, "1000 T nm": 17.0}, "r²SCAN with spin–orbit coupling": {"100 T nm": 0.37, "1000 T nm": 14.0}}, "in_r²SCAN_at_100_T_nm": {"field along x": {"current along x": 0.62, "current along y": 2.6, "current along z": 0.014}, "field along y": {"current along x": 2.6, "current along y": 0.62, "current along z": 0.014}, "field along z": {"current along x": 0.3, "current along y": 0.3, "current along z": 0.0}}}, "Fermi_surface": {"r²SCAN": {"rho_lambda_1e-16_ohm_m2": {"along a": 304.0, "along c": 5.56, "mean": 16.1}, "mean_speed_1e5_m_s": 7.93, "ballistic_conductance_1e15_S_m2": {"(001)": 0.914, "(100)": 0.0742, "(110)": 0.0724, "(101)": 0.859, "(111)": 0.812}}, "PBEsol": {"rho_lambda_1e-16_ohm_m2": {"along a": 184.0, "along c": 5.42, "mean": 15.4}, "mean_speed_1e5_m_s": 7.09, "ballistic_conductance_1e15_S_m2": {"(001)": 0.943, "(100)": 0.0943, "(110)": 0.0934, "(101)": 0.887, "(111)": 0.839}}, "LAK": {"rho_lambda_1e-16_ohm_m2": {"along a": 403.0, "along c": 5.57, "mean": 16.3}, "mean_speed_1e5_m_s": 8.41, "ballistic_conductance_1e15_S_m2": {"(001)": 0.909, "(100)": 0.0648, "(110)": 0.0628, "(101)": 0.854, "(111)": 0.808}}, "HSE06": {"rho_lambda_1e-16_ohm_m2": {"along a": 518.0, "along c": 5.56, "mean": 16.3}, "mean_speed_1e5_m_s": 9.49, "ballistic_conductance_1e15_S_m2": {"(001)": 0.909, "(100)": 0.061, "(110)": 0.059, "(101)": 0.853, "(111)": 0.807}}, "r²SCAN with spin–orbit coupling": {"rho_lambda_1e-16_ohm_m2": {"along a": 285.0, "along c": 5.57, "mean": 16.1}, "mean_speed_1e5_m_s": 7.62, "ballistic_conductance_1e15_S_m2": {"(001)": 0.913, "(100)": 0.0724, "(110)": 0.0701, "(101)": 0.858, "(111)": 0.812}}}, "at_0_K": {"Hall_coefficient_1e-10_m3_C": {"r²SCAN": {"equal_mean_free_paths": {"field along a": -1.29, "field along c": -178.0, "mean": -60.0}, "equal_relaxation_times": {"field along a": 1.96, "field along c": -73.5, "mean": -23.2}}}, "largest_change_of_a_component_with_finer_meshes_and_sheets_in_r²SCAN": {"equal_mean_free_paths": {"1e-10_m3_C": 0.62, "percent_of_the_largest_component": 0.4}, "equal_relaxation_times": {"1e-10_m3_C": 0.45, "percent_of_the_largest_component": 0.6}}}, "copper_calculated_likewise": {"Hall_coefficient_at_295_K_1e-10_m3_C": {"with_the_phonons'_scattering": {"r²SCAN": -0.399, "PBEsol": -0.389, "RPBE": -0.477}, "equal_mean_free_paths": {"r²SCAN": -0.357, "PBEsol": -0.358, "LAK": -0.35, "HSE06": -0.375}, "equal_relaxation_times": {"r²SCAN": -0.452, "PBEsol": -0.453, "LAK": -0.444, "HSE06": -0.472}}, "transverse_magnetoresistance_at_100_T_nm_percent": {"r²SCAN": 0.027, "PBEsol": 0.027, "LAK": 0.027, "HSE06": 0.028}}, "structure_in_r²SCAN": {"conventional_cell": {"lengths_A": [9.2347, 9.2347, 3.3767], "angles_deg": [90.0, 90.0, 90.0]}, "primitive_vectors_A": [[9.2347, 0.0, 0.0], [0.0, 9.2347, 0.0], [0.0, 0.0, 3.3767]], "fractional_sites": [["Hf", 0.0, 0.0, 0.0], ["Hf", 0.5, 0.5, 0.0], ["Hf", 0.1762, 0.6762, 0.0], ["Hf", 0.8238, 0.3238, 0.0], ["Hf", 0.3238, 0.1762, 0.0], ["Hf", 0.6762, 0.8238, 0.0], ["Ir", 0.0, 0.5, 0.5], ["Ir", 0.5, 0.0, 0.5], ["Ir", 0.0727, 0.2202, 0.5], ["Ir", 0.9273, 0.7798, 0.5], ["Ir", 0.7798, 0.0727, 0.5], ["Ir", 0.2202, 0.9273, 0.5], ["Ir", 0.4273, 0.7202, 0.5], ["Ir", 0.5727, 0.2798, 0.5], ["Ir", 0.7202, 0.5727, 0.5], ["Ir", 0.2798, 0.4273, 0.5], ["B", 0.3811, 0.8811, 0.0], ["B", 0.6189, 0.1189, 0.0], ["B", 0.1189, 0.3811, 0.0], ["B", 0.8811, 0.6189, 0.0]]}, "notes_on_the_results": {"doubts": ["In HSE06 the program warned of a possible lower state, with a gap or unpaired spins, though true metals can get that warning too. None was searched for.", "For a field along at least one axis, the Hall coefficient's sign depends on the scattering.", "In r²SCAN its ρλ differs 55-fold between directions, so a polycrystal's Hall coefficient can lie far from this mean.", "In r²SCAN, PBEsol, LAK, HSE06 and r²SCAN with spin–orbit coupling it conducts so poorly in some direction that the Hall components with the current or the Hall voltage along it, and so their mean, may be numerically unsure."]}, "run_times": ["r²SCAN relaxation of the crystal, with a search for lower electronic states, in our DFT code (20 atoms): 230 s on 32 vCPUs (AMD EPYC).", "r²SCAN Fermi sheets at 295 K, with their orbits in a magnetic field, in our DFT code (20 atoms): 159 s on 16 vCPUs (Intel Xeon).", "r²SCAN Fermi sheets at 0 K, with their orbits in a magnetic field, in our DFT code, 2 runs (20 atoms): 149 to 172 s each on 16 vCPUs (Intel Xeon).", "PBEsol Fermi sheets at 295 K, with their orbits in a magnetic field, in our DFT code (20 atoms): 80 s on 16 vCPUs (Intel Xeon).", "LAK Fermi sheets at 295 K, with their orbits in a magnetic field, in our DFT code (20 atoms): 199 s on 16 vCPUs (Intel Xeon).", "HSE06 Fermi sheets at 295 K, with their orbits in a magnetic field, in our DFT code (20 atoms): 323 s on 16 vCPUs (Intel Xeon).", "r²SCAN with spin–orbit coupling Fermi sheets at 295 K, with their orbits in a magnetic field, in our DFT code (20 atoms): 258 s on 16 vCPUs (AMD EPYC).", "r²SCAN Fermi sheets at 295 K, for the sum over their triangles, in our DFT code (20 atoms): 123 s on 16 vCPUs (AMD EPYC).", "PBEsol Fermi sheets at 295 K, for the sum over their triangles, in our DFT code (20 atoms): 378 s on 16 vCPUs (Intel Xeon).", "LAK Fermi sheets at 295 K, for the sum over their triangles, in our DFT code (20 atoms): 159 s on 16 vCPUs (AMD EPYC).", "HSE06 Fermi sheets at 295 K, for the sum over their triangles, in our DFT code (20 atoms): 706 s on 16 vCPUs (Intel Xeon).", "r²SCAN with spin–orbit coupling Fermi sheets at 295 K, for the sum over their triangles, in our DFT code (20 atoms): 810 s on 16 vCPUs (AMD EPYC).", "r²SCAN Fermi sheets at 0 K, for the sum over their triangles, in our DFT code (20 atoms): 89 s on 16 vCPUs (AMD EPYC)."]}